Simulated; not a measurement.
{"formula": "HfCuBi", "space_group": "Pmma", "property": "magnetic moments under pressure", "method": {"name": "r²SCAN+rVV10, from cells of slightly less and more volume with the shape and atoms relaxed, at 0 K", "program": "dft", "known_error": "In our tests of r²SCAN on three strongly magnetic metals, the net moment's fall with pressure was within 12% of the measured one in two of them, but three times too small in YFe₂, and in 29 crystals whose d ln m/d ln V was 1 or more, another meta-GGA found no magnetic order in half, and typically differed by a factor of two in the rest."}, "notes": ["Its molecules, chains or layers are only weakly bound to one another, so the modulus, and any slope per GPa, is rough.", "The values leave out spin–orbit coupling."], "caution": "Some of these results are doubtful; see the notes after them.", "values": {"log_moment_slope_with_log_volume": null, "hydrostatic_bulk_modulus_GPa": 46.3}, "structure": {"cell": {"a": 4.172, "b": 3.222, "c": 10.003}, "sites": [["Hf", "2e", 0.25, 0, 0.1545], ["Cu", "2f", 0.25, 0.5, 0.9367], ["Bi", "2f", 0.25, 0.5, 0.6651]], "relaxed_in": "r²SCAN+rVV10", "starting_structure": "a calculated one from the Alexandria database"}, "ground_state": {"method": "r²SCAN+rVV10", "program": "dft", "energy_above_hull_meV_per_atom": 41, "magnetic_order": "antiferromagnetic"}, "notes_on_the_results": {"notes": ["With 2% less and more volume (steps of 0.02 in ln V), and the shape and atoms relaxed, in the same magnetic order, the pressure changes by +1.03 and −0.82 GPa, which is a bulk modulus of 46.3 GPa. Each 1% of volume changes a by 0.17%, b by 0.17% and c by 0.66%.", "The integral of the spin density's size, which is 0.12 μB per atom, changes by −1.81% when squeezed and by +0.78% when stretched. Those make no single slope, as where the spin state changes. The squeezed side alone gives a d ln m/d ln V of 0.91 and the stretched side 0.39, and neither counts as a result.", "In this method a strain lowers the structure's energy, so it is mechanically unstable, and these results are for it with its symmetry kept.", "The remaining notes are on the crystal's structure and ground state.", "DFT often gives a metal weak moments that the real one lacks, so this one's may not be real."]}, "run_times": {"this_property": ["r²SCAN+rVV10 relaxation in a fixed cell, 9 runs (12 atoms, 320 k-points, spin-polarised): from 43 s (2 steps) to 82 s (4 steps) on 16 vCPUs (AMD EPYC), summing to 8.9 min."]}}